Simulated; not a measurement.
{"series": "Ga0.75Sc0.25N with n Gd on cation sites, in a cell of 48 formula units, stress-free", "what_changes": "the number n", "about": "These values are gathered from the members' own records, and the series may have further members that aren't given here. A pair of members is compared in the methods that have both. The methods disagree on it if two put it in opposite orders, each by more than any stated margin, and it's otherwise too close to tell if one is within that margin. Signs are counted likewise. A percentage is null where the mean size is within the margin. Agreement between methods doesn't show that they're right.", "quantities": [{"quantity": "the rock salt phase's energy over the wurtzite phase's, in meV per formula unit", "methods_and_checks": ["DFT, from structures that the learned potential PET-MAD proposed. Each semilocal functional has its own relaxations, and any other method is a single point on those of r²SCAN+rVV10. Rock salt's cations are always quasi-random. The nearest checks against measurements follow, for r²SCAN+rVV10. The dopant's share past which rock salt is lower than wurtzite, against where it first appears in films: 33% off on 4 values (mark 25%). This missed our marks. It's 49% against 35 to 40% in AlScN, 37% against 58% in ZnMgO, and 19% against 30% in AlCrN."], "members": [{"member": "n = 0 (Ga36Sc12N48)", "r²SCAN+rVV10": 472.4, "r²SCAN": 528.8, "PBEsol": 446.8, "LDA": 443.6, "HSE06": 536.8}, {"member": "n = 1 (Ga35Sc12GdN48)", "r²SCAN+rVV10": 464.0, "r²SCAN": 519.8, "PBEsol": 436.5, "LDA": 433.6, "HSE06": 527.9}, {"member": "n = 2 (Ga34Sc12Gd2N48)", "r²SCAN+rVV10": 459.2, "r²SCAN": 514.8, "PBEsol": 428.5, "LDA": 425.6, "HSE06": 522.9}, {"member": "n = 4 (Ga32Sc12Gd4N48)", "r²SCAN+rVV10": 413.2, "r²SCAN": 462.4, "PBEsol": 383.8, "LDA": 379.9, "HSE06": 474.6}, {"member": "n = 6 (Ga30Sc12Gd6N48)", "r²SCAN+rVV10": 369.8, "r²SCAN": 415.6, "PBEsol": 339.0, "LDA": 333.4, "HSE06": 427.9}, {"member": "n = 8 (Ga28Sc12Gd8N48)", "r²SCAN+rVV10": 303.6, "r²SCAN": 345.7, "PBEsol": 280.0, "LDA": 272.1, "HSE06": 360.1}], "agreement": {"margin": 2.0, "all methods": {"on_each_member's_sign": {"agree": 6, "disagree": 0}, "on_each_pair's_order": {"agree": 15, "disagree": 0}}, "r²SCAN against r²SCAN+rVV10": {"on_each_member's_sign": {"agree": 6, "disagree": 0}, "on_each_pair's_order": {"agree": 15, "disagree": 0}, "mean_difference": 50.8, "mean_absolute_difference_as_percent_of_the_mean_size": 12.3, "mean_absolute_difference_in_changes_between_members_as_percent_of_their_mean_size": 9.2}, "PBEsol against r²SCAN+rVV10": {"on_each_member's_sign": {"agree": 6, "disagree": 0}, "on_each_pair's_order": {"agree": 15, "disagree": 0}, "mean_difference": -27.9, "mean_absolute_difference_as_percent_of_the_mean_size": 6.8, "mean_absolute_difference_in_changes_between_members_as_percent_of_their_mean_size": 4.5}, "LDA against r²SCAN+rVV10": {"on_each_member's_sign": {"agree": 6, "disagree": 0}, "on_each_pair's_order": {"agree": 15, "disagree": 0}, "mean_difference": -32.3, "mean_absolute_difference_as_percent_of_the_mean_size": 7.8, "mean_absolute_difference_in_changes_between_members_as_percent_of_their_mean_size": 4.2}, "HSE06 against r²SCAN+rVV10": {"on_each_member's_sign": {"agree": 6, "disagree": 0}, "on_each_pair's_order": {"agree": 15, "disagree": 0}, "mean_difference": 61.3, "mean_absolute_difference_as_percent_of_the_mean_size": 14.8, "mean_absolute_difference_in_changes_between_members_as_percent_of_their_mean_size": 5.0}}}, {"quantity": "the wurtzite phase's gap, in eV", "methods_and_checks": ["DFT, from structures that the learned potential PET-MAD proposed. Each semilocal functional has its own relaxations, and any other method is a single point on those of r²SCAN+rVV10. The gap counts a defect's level. The nearest checks against measurements follow. The HSE06 gap, against AlScN, AlBN, AlYN and ZnMgO films: 12% off on 13 values (mark 10%); the changes are 39% off; 7 of 8 go the right way. This missed our marks."], "members": [{"member": "n = 0 (Ga36Sc12N48)", "r²SCAN+rVV10": 2.83, "r²SCAN": 2.83, "PBEsol": 2.38, "LDA": 2.59, "HSE06": 3.66}, {"member": "n = 1 (Ga35Sc12GdN48)", "r²SCAN+rVV10": 2.8, "r²SCAN": 2.8, "PBEsol": 2.35, "LDA": 2.55, "HSE06": 3.61}, {"member": "n = 2 (Ga34Sc12Gd2N48)", "r²SCAN+rVV10": 2.77, "r²SCAN": 2.78, "PBEsol": 2.33, "LDA": 2.52, "HSE06": 3.59}, {"member": "n = 4 (Ga32Sc12Gd4N48)", "r²SCAN+rVV10": 2.66, "r²SCAN": 2.66, "PBEsol": 2.21, "LDA": 2.37, "HSE06": 3.47}, {"member": "n = 6 (Ga30Sc12Gd6N48)", "r²SCAN+rVV10": 2.59, "r²SCAN": 2.6, "PBEsol": 2.16, "LDA": 2.31, "HSE06": 3.38}, {"member": "n = 8 (Ga28Sc12Gd8N48)", "r²SCAN+rVV10": 2.51, "r²SCAN": 2.52, "PBEsol": 2.08, "LDA": 2.21, "HSE06": 3.31}], "agreement": {"margin": 0.03, "all methods": {"on_each_member's_sign": {"agree": 6, "disagree": 0}, "on_each_pair's_order": {"agree": 13, "disagree": 0, "too_close_to_tell": 2}}, "r²SCAN against r²SCAN+rVV10": {"on_each_member's_sign": {"agree": 6, "disagree": 0}, "on_each_pair's_order": {"agree": 13, "disagree": 0, "too_close_to_tell": 2}, "mean_difference": 0.005, "mean_absolute_difference_as_percent_of_the_mean_size": 0.2, "mean_absolute_difference_in_changes_between_members_as_percent_of_their_mean_size": 3.8}, "PBEsol against r²SCAN+rVV10": {"on_each_member's_sign": {"agree": 6, "disagree": 0}, "on_each_pair's_order": {"agree": 13, "disagree": 0, "too_close_to_tell": 2}, "mean_difference": -0.442, "mean_absolute_difference_as_percent_of_the_mean_size": 16.4, "mean_absolute_difference_in_changes_between_members_as_percent_of_their_mean_size": 7.3}, "LDA against r²SCAN+rVV10": {"on_each_member's_sign": {"agree": 6, "disagree": 0}, "on_each_pair's_order": {"agree": 13, "disagree": 0, "too_close_to_tell": 2}, "mean_difference": -0.268, "mean_absolute_difference_as_percent_of_the_mean_size": 10.0, "mean_absolute_difference_in_changes_between_members_as_percent_of_their_mean_size": 19.2}, "HSE06 against r²SCAN+rVV10": {"on_each_member's_sign": {"agree": 6, "disagree": 0}, "on_each_pair's_order": {"agree": 13, "disagree": 0, "too_close_to_tell": 2}, "mean_difference": 0.81, "mean_absolute_difference_as_percent_of_the_mean_size": 30.1, "mean_absolute_difference_in_changes_between_members_as_percent_of_their_mean_size": 11.1}}}, {"quantity": "the barrier to uniform reversal by the layered hexagonal structure, in meV per formula unit", "methods_and_checks": ["DFT, from structures that the learned potential PET-MAD proposed. Each semilocal functional has its own relaxations, and any other method is a single point on those of r²SCAN+rVV10. A barrier is its top over the starting state, so it leaves out the larger climb from any lower structure on the way. Barriers have no measured values. The nearest checks against measurements follow, for r²SCAN+rVV10. The steepest slope of a uniform reversal's energy against its polarisation, in stress-free cells, against alloy films' coercive fields: 4.0 times as large on 9 values (mark 50%). This missed our marks. In clamped AlScN it's 6 times. Films switch by nuclei and moving walls. That slope's relative changes, against those of coercive fields: the changes are 39% off; 12 of 14 go the right way. This met our marks."], "members": [{"member": "n = 0 (Ga36Sc12N48)", "r²SCAN+rVV10": 268.2, "r²SCAN": 278.8, "PBEsol": 248.3, "LDA": 252.1, "HSE06": 276.1}, {"member": "n = 1 (Ga35Sc12GdN48)", "r²SCAN+rVV10": 261.3, "r²SCAN": 271.9, "PBEsol": 240.2, "LDA": 243.9, "HSE06": 269.4}, {"member": "n = 2 (Ga34Sc12Gd2N48)", "r²SCAN+rVV10": 249.8, "r²SCAN": 260.1, "PBEsol": 227.1, "LDA": 230.5, "HSE06": 257.3}, {"member": "n = 4 (Ga32Sc12Gd4N48)", "r²SCAN+rVV10": 230.1, "r²SCAN": 239.7, "PBEsol": 207.7, "LDA": 211.0, "HSE06": 237.2}, {"member": "n = 6 (Ga30Sc12Gd6N48)", "r²SCAN+rVV10": 200.7, "r²SCAN": 209.9, "PBEsol": 178.1, "LDA": 179.8, "HSE06": 207.9}, {"member": "n = 8 (Ga28Sc12Gd8N48)", "r²SCAN+rVV10": 181.2, "r²SCAN": 190.2, "PBEsol": 158.3, "LDA": 159.5, "HSE06": 187.9}], "agreement": {"margin": 2.0, "all methods": {"on_each_member's_sign": {"agree": 6, "disagree": 0}, "on_each_pair's_order": {"agree": 15, "disagree": 0}}, "r²SCAN against r²SCAN+rVV10": {"on_each_member's_sign": {"agree": 6, "disagree": 0}, "on_each_pair's_order": {"agree": 15, "disagree": 0}, "mean_difference": 9.88, "mean_absolute_difference_as_percent_of_the_mean_size": 4.3, "mean_absolute_difference_in_changes_between_members_as_percent_of_their_mean_size": 2.0}, "PBEsol against r²SCAN+rVV10": {"on_each_member's_sign": {"agree": 6, "disagree": 0}, "on_each_pair's_order": {"agree": 15, "disagree": 0}, "mean_difference": -21.9, "mean_absolute_difference_as_percent_of_the_mean_size": 9.5, "mean_absolute_difference_in_changes_between_members_as_percent_of_their_mean_size": 3.1}, "LDA against r²SCAN+rVV10": {"on_each_member's_sign": {"agree": 6, "disagree": 0}, "on_each_pair's_order": {"agree": 15, "disagree": 0}, "mean_difference": -19.1, "mean_absolute_difference_as_percent_of_the_mean_size": 8.2, "mean_absolute_difference_in_changes_between_members_as_percent_of_their_mean_size": 6.1}, "HSE06 against r²SCAN+rVV10": {"on_each_member's_sign": {"agree": 6, "disagree": 0}, "on_each_pair's_order": {"agree": 15, "disagree": 0}, "mean_difference": 7.42, "mean_absolute_difference_as_percent_of_the_mean_size": 3.2, "mean_absolute_difference_in_changes_between_members_as_percent_of_their_mean_size": 1.5}}}, {"quantity": "the barrier on the lowest free path found, in meV per formula unit", "methods_and_checks": ["DFT, from structures that the learned potential PET-MAD proposed. Each semilocal functional has its own relaxations, and any other method is a single point on those of r²SCAN+rVV10. A barrier is its top over the starting state, so it leaves out the larger climb from any lower structure on the way. On a free path the rows of atoms needn't reverse in step, so its barrier depends on the cell's size. The main method is r²SCAN+rVV10. The other methods have only the saddle that is highest in the main one. Barriers have no measured values. The nearest checks against measurements follow, for r²SCAN+rVV10. The steepest slope of a uniform reversal's energy against its polarisation, in stress-free cells, against alloy films' coercive fields: 4.0 times as large on 9 values (mark 50%). This missed our marks. In clamped AlScN it's 6 times. Films switch by nuclei and moving walls. That slope's relative changes, against those of coercive fields: the changes are 39% off; 12 of 14 go the right way. This met our marks."], "members": [{"member": "n = 0 (Ga36Sc12N48)", "r²SCAN+rVV10": 95.4, "r²SCAN": 90.7, "PBEsol": 88.7, "LDA": 94.4, "HSE06": 88.1}, {"member": "n = 1 (Ga35Sc12GdN48)", "r²SCAN+rVV10": 93.6, "r²SCAN": 89.4, "PBEsol": 87.7, "LDA": 92.9, "HSE06": 86.7}, {"member": "n = 2 (Ga34Sc12Gd2N48)", "r²SCAN+rVV10": 87.4, "r²SCAN": 82.9, "PBEsol": 80.5, "LDA": 85.9, "HSE06": 80.0}, {"member": "n = 4 (Ga32Sc12Gd4N48)", "r²SCAN+rVV10": 78.6, "r²SCAN": 74.6, "PBEsol": 72.6, "LDA": 77.8, "HSE06": 72.0}, {"member": "n = 6 (Ga30Sc12Gd6N48)", "r²SCAN+rVV10": 69.0, "r²SCAN": 65.3, "PBEsol": 63.7, "LDA": 67.5, "HSE06": 63.1}, {"member": "n = 8 (Ga28Sc12Gd8N48)", "r²SCAN+rVV10": 60.2, "r²SCAN": 56.8, "PBEsol": 55.2, "LDA": 58.5, "HSE06": 54.2}], "agreement": {"margin": 2.0, "all methods": {"on_each_member's_sign": {"agree": 6, "disagree": 0}, "on_each_pair's_order": {"agree": 14, "disagree": 0, "too_close_to_tell": 1}}, "r²SCAN against r²SCAN+rVV10": {"on_each_member's_sign": {"agree": 6, "disagree": 0}, "on_each_pair's_order": {"agree": 14, "disagree": 0, "too_close_to_tell": 1}, "mean_difference": -4.08, "mean_absolute_difference_as_percent_of_the_mean_size": 5.1, "mean_absolute_difference_in_changes_between_members_as_percent_of_their_mean_size": 3.5}, "PBEsol against r²SCAN+rVV10": {"on_each_member's_sign": {"agree": 6, "disagree": 0}, "on_each_pair's_order": {"agree": 14, "disagree": 0, "too_close_to_tell": 1}, "mean_difference": -5.97, "mean_absolute_difference_as_percent_of_the_mean_size": 7.4, "mean_absolute_difference_in_changes_between_members_as_percent_of_their_mean_size": 5.3}, "LDA against r²SCAN+rVV10": {"on_each_member's_sign": {"agree": 6, "disagree": 0}, "on_each_pair's_order": {"agree": 14, "disagree": 0, "too_close_to_tell": 1}, "mean_difference": -1.2, "mean_absolute_difference_as_percent_of_the_mean_size": 1.5, "mean_absolute_difference_in_changes_between_members_as_percent_of_their_mean_size": 2.9}, "HSE06 against r²SCAN+rVV10": {"on_each_member's_sign": {"agree": 6, "disagree": 0}, "on_each_pair's_order": {"agree": 14, "disagree": 0, "too_close_to_tell": 1}, "mean_difference": -6.68, "mean_absolute_difference_as_percent_of_the_mean_size": 8.3, "mean_absolute_difference_in_changes_between_members_as_percent_of_their_mean_size": 4.5}}}, {"quantity": "the polarisation that reverses by the layered hexagonal structure, in μC/cm²", "methods_and_checks": ["DFT, from structures that the learned potential PET-MAD proposed. Each semilocal functional has its own relaxations, and any other method is a single point on those of r²SCAN+rVV10. The nearest checks against measurements follow, for r²SCAN+rVV10. The polarisation, against the remanent one of AlScN, AlBN, AlYN, AlGdN, GaScN and ZnMgO films: 7% off on 15 values (mark 10%); the changes are 37% off; 6 of 6 go the right way. This met our marks."], "members": [{"member": "n = 0 (Ga36Sc12N48)", "r²SCAN+rVV10": 121.4, "r²SCAN": 121.1, "PBEsol": 121.5, "LDA": 123.7}, {"member": "n = 1 (Ga35Sc12GdN48)", "r²SCAN+rVV10": 119.9, "r²SCAN": 119.7, "PBEsol": 120.0, "LDA": 122.1}, {"member": "n = 2 (Ga34Sc12Gd2N48)", "r²SCAN+rVV10": 117.6, "r²SCAN": 117.5, "PBEsol": 117.6, "LDA": 119.6}, {"member": "n = 4 (Ga32Sc12Gd4N48)", "r²SCAN+rVV10": 113.3, "r²SCAN": 113.3, "PBEsol": 113.4, "LDA": 115.1}, {"member": "n = 6 (Ga30Sc12Gd6N48)", "r²SCAN+rVV10": 107.7, "r²SCAN": 108.0, "PBEsol": 107.8, "LDA": 109.1}, {"member": "n = 8 (Ga28Sc12Gd8N48)", "r²SCAN+rVV10": 104.4, "r²SCAN": 104.8, "PBEsol": 104.4, "LDA": 105.6}], "agreement": {"margin": 0.3, "all methods": {"on_each_member's_sign": {"agree": 6, "disagree": 0}, "on_each_pair's_order": {"agree": 15, "disagree": 0}}, "r²SCAN against r²SCAN+rVV10": {"on_each_member's_sign": {"agree": 6, "disagree": 0}, "on_each_pair's_order": {"agree": 15, "disagree": 0}, "mean_difference": 0.0167, "mean_absolute_difference_as_percent_of_the_mean_size": 0.2, "mean_absolute_difference_in_changes_between_members_as_percent_of_their_mean_size": 4.1}, "PBEsol against r²SCAN+rVV10": {"on_each_member's_sign": {"agree": 6, "disagree": 0}, "on_each_pair's_order": {"agree": 15, "disagree": 0}, "mean_difference": 0.0667, "mean_absolute_difference_as_percent_of_the_mean_size": 0.1, "mean_absolute_difference_in_changes_between_members_as_percent_of_their_mean_size": 0.6}, "LDA against r²SCAN+rVV10": {"on_each_member's_sign": {"agree": 6, "disagree": 0}, "on_each_pair's_order": {"agree": 15, "disagree": 0}, "mean_difference": 1.82, "mean_absolute_difference_as_percent_of_the_mean_size": 1.6, "mean_absolute_difference_in_changes_between_members_as_percent_of_their_mean_size": 6.4}}}]}